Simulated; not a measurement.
{"formula": "V2Ir3Al", "space_group": "P4/mmm", "property": "magnetic moments under pressure", "method": {"name": "r²SCAN, from cells of slightly less and more volume with the shape and atoms relaxed, at 0 K", "program": "dft", "known_error": "In our tests of r²SCAN on three strongly magnetic metals, the net moment's fall with pressure was within 12% of the measured one in two of them, but three times too small in YFe₂, and in 29 crystals whose d ln m/d ln V was 1 or more, another meta-GGA found no magnetic order in half, and typically differed by a factor of two in the rest."}, "notes": ["The values leave out spin–orbit coupling.", "The remaining notes are on the crystal's structure and ground state.", "r²SCAN can give a metal moments that are too large, or that the real one lacks, and can choose the wrong order."], "caution": "The crystal's structure or ground state is in some doubt; see the notes after the results.", "values": {"log_moment_slope_with_log_volume": 6.0, "hydrostatic_bulk_modulus_GPa": 257}, "structure": {"cell": {"a": 2.812, "c": 10.373}, "sites": [["V", "2g", 0, 0, 0.1723], ["Ir", "1c", 0.5, 0.5, 0], ["Ir", "2h", 0.5, 0.5, 0.3395], ["Al", "1b", 0, 0, 0.5]], "relaxed_in": "r²SCAN", "starting_structure": "a calculated one from the Alexandria database"}, "ground_state": {"method": "r²SCAN", "program": "dft", "energy_above_hull_meV_per_atom": 27, "magnetic_order": "antiferromagnetic"}, "notes_on_the_results": {"notes": ["With 2% less and more volume (steps of 0.02 in ln V), and the shape and atoms relaxed, in the same magnetic order, the pressure changes by +5.36 and −4.93 GPa, which is a bulk modulus of 257 GPa. Each 1% of volume changes a by 0.33% and c by 0.34%.", "The integral of the spin density's size, which is 0.31 μB per atom, changes by −12.93% when squeezed and by +11.09% when stretched, so d ln m/d ln V is 6.00.", "The remaining notes are on the crystal's structure and ground state.", "In its magnetic order, a distortion shifts atoms by up to 0.02 Å, which is averaged out in the structure that is given."]}, "run_times": {"this_property": ["r²SCAN relaxation in a fixed cell, 6 runs (24 atoms, 288 k-points, spin-polarised): from 70 s (4 steps) to 2.6 min (3 steps) on 16 vCPUs, summing to 12 min."]}}